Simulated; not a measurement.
{"formula": "Sc2FeAl", "space_group": "P4/mmm", "property": "magnetocrystalline anisotropy and orbital moments", "method": {"name": "r²SCAN with spin–orbit coupling, in the projected form, by second variation, summed by tetrahedra", "program": "dft", "known_error": "On 20 ferromagnetic metals in our tests, given their measured structures and orders, it had the measured easy direction for 16 and the anisotropy constant within a factor of two for 10, but another order can reverse its sign. r²SCAN has no unique form for spins that can tilt. On 60 random magnets with small cells, in the DFT code but with smearing, older PAW data and coarser k-meshes, the spin–orbit part in its multicollinear form, which we trust less, differed from the projected form's by a median of 21%, and had the other sign for 6. In the projected form, second variation came within 10% of self-consistent runs for 56 of the 58 of those that had both."}, "notes": ["The anisotropy is for 0 K, and includes the dipolar energy. We haven't tested the orbital moments against measurements.", "The remaining notes are on the crystal's structure and ground state.", "r²SCAN puts the magnetic metals Cr, Fe and Co too low in energy beside many of their compounds, so one that has been made can seem unstable, most of all where that element is among its competing phases.", "r²SCAN can give a metal moments that are too large, or that the real one lacks, and can choose the wrong order."], "caution": "The crystal's structure or ground state is in some doubt; see the notes after the results.", "structure": {"cell": {"a": 3.265, "c": 6.788}, "sites": [["Sc", "2g", 0, 0, 0.2259], ["Fe", "1c", 0.5, 0.5, 0], ["Al", "1d", 0.5, 0.5, 0.5]], "relaxed_in": "r²SCAN", "starting_structure": "a calculated one from the Alexandria database"}, "values": {"anisotropy_constant_MJ_per_m3": -0.23, "anisotropy_energy_meV_per_magnetic_atom": -0.1, "easy_plane_at_right_angles_to": "c", "direction_is_clear_of_the_k_point_error": true, "orbital_moments_μB": {"spins along c": {"Sc": -0.003, "Fe": 0.052}, "spins along a": {"Sc": -0.002, "Fe": 0.057}}}, "ground_state": {"method": "r²SCAN", "program": "dft", "energy_above_hull_meV_per_atom": 78, "magnetic_order": "antiferromagnetic", "kind_of_order_is_decided_in_this_method": false}, "notes_on_the_results": {"notes": ["In the calculated order, spins are parallel out to 6.53 Å, and opposed in all of the Fe–Fe pairs at 6.79 Å and in none at 7.30 Å. The real crystal's pattern can be another.", "Spin–orbit coupling is added to the collinear state by second variation. In r²SCAN the spin moments within atomic spheres are Sc ±0.28, Fe ±2.36 μB.", "The spins lie in the plane at right angles to c. Along c they cost 0.105 meV per magnetic atom more, so K = −0.231 MJ/m³, to within about 0.017 from the k-points and how they are summed.", "In meV per magnetic atom, the energy along a less that along c is made of −0.065 from spin–orbit coupling in second variation with smearing, −0.016 from removing the smearing and −0.024 from the dipolar fields between the atoms (without a sample's shape). Half the change in each element's spin–orbit energy is Sc −0.007, Fe −0.057, Al +0.000. That splits what two elements cause together equally between them, and would add up to the first part if second order were exact.", "Orbital moments are means over a site's atoms, projected on orthogonalised (Löwdin) atomic orbitals, in second variation, and positive where parallel to the atom's spin.", "The dipolar part is summed over the spin density of the run without spin–orbit coupling. It leaves out each atom's field on itself, taking an atom to be all the points that lie nearest to it. With touching spheres as the atoms, it would be −0.022 meV per magnetic atom, in place of −0.024.", "In its projected form, r²SCAN sees the spin density only along the direction that is being tested, so a tilt of the spins away from that direction has no exchange field.", "The finest k-mesh has 2,304 points. The directions' energies are summed on it by tetrahedra, which have no smearing but converge more slowly with the k-mesh. The density, the spin and orbital moments and the elements' shares have a Gaussian smearing of 0.1 eV. The PAW data and the cutoff, of 561 eV, are the defaults of the DFT code.", "The remaining notes are on the crystal's structure and ground state.", "Learned potentials relaxed some other structures of this formula and put them higher, and DFT didn't calculate them, so one may still be lower.", "The magnetic order is undecided, since the lowest states are too close to rank with confidence.", "Against the structure on which the magnetic orders were first compared, the lowest one's relaxation strains the crystal by up to 2.4%."]}, "run_times": {"this_property": ["r²SCAN single point (8 atoms, 288 k-points, spin-polarised): 21 s on 4 vCPUs (Intel Xeon).", "NumPy and SciPy, dipolar sum over the spin density: 6 s on 4 vCPUs (Intel Xeon).", "r²SCAN single point with force-theorem magnetic anisotropy, continued from the converged state (8 atoms, 288 k-points, 2,304-point k-mesh for the non-self-consistent bands, spin-polarised): 2.2 min on 4 vCPUs (Intel Xeon).", "Together these used 11 vCPU-minutes."]}}